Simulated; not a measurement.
{"formula": "La2CoP", "space_group": "Amm2", "property": "electric field gradients and quadrupole couplings", "method": {"name": "r²SCAN", "program": "dft", "known_error": "In our tests on 74 crystals, none a known magnet or with a U, 83 quadrupole couplings lay typically 10% from the measured ones, but small ones can be far off, and in four salts with nearly degenerate d orbitals Fe's Mössbauer splittings were mostly 1.6 to 3 times too large."}, "notes": ["The gradients are for atoms at rest. Vzz is the tensor's principal value of largest size. A coupling is the size of eQVzz/h, for the isotope's tabulated quadrupole moment Q (Stone, IAEA, INDC(NDS)-0833, 2021). A site's number counts its element's sites in the structure's order.", "The gradients are those of the magnetic state, whose order, uneven filling of the orbitals or slight distortion can give a site a gradient or an asymmetry that the structure's symmetry forbids. Where it makes a site's atoms differ, the largest is given. An NQR line leaves out the hyperfine field of that order, which would split it.", "The remaining notes are on the crystal's structure and ground state.", "r²SCAN puts the magnetic metals Cr, Fe and Co too low in energy beside many of their compounds, so one that has been made can seem unstable, most of all where that element is among its competing phases.", "r²SCAN can give a metal moments that are too large, or that the real one lacks, and can choose the wrong order."], "caution": "Some of these results are doubtful; see the notes after them.", "values": {"sites": {"La1": {"Vzz_1e21_V_per_m2": 5.27, "asymmetry": 0.6, "isotope": "139La", "quadrupole_coupling_size_MHz": 26.2, "highest_NQR_line_MHz": 5.41}, "La2": {"Vzz_1e21_V_per_m2": -6.08, "asymmetry": 0.95, "isotope": "139La", "quadrupole_coupling_size_MHz": 30.3, "highest_NQR_line_MHz": 5.85}, "Co": {"Vzz_1e21_V_per_m2": 2.41, "asymmetry": 0.18, "Vzz_axis": "along b", "isotope": "59Co", "quadrupole_coupling_size_MHz": 24.5, "highest_NQR_line_MHz": 5.23}, "P": {"Vzz_1e21_V_per_m2": -2.37, "asymmetry": 0.07}}}, "structure": {"cell": {"a": 4.1, "b": 4.193, "c": 11.263}, "sites": [["La", "2a", 0, 0, 0], ["La", "2b", 0.5, 0, 0.2749], ["Co", "2a", 0, 0, 0.6996], ["P", "2b", 0.5, 0, 0.5717]], "relaxed_in": "r²SCAN", "starting_structure": "a calculated one from the Alexandria database"}, "ground_state": {"method": "r²SCAN", "program": "dft", "energy_above_hull_meV_per_atom": 154, "magnetic_order": "ferrimagnetic"}, "notes_on_the_results": {"notes": ["By Löwdin's projections, Co's d orbitals hold 7.79 electrons, and dxy + dx²−y² − (dxz + dyz)/2 − dz² is −0.14, with z along the axis of Vzz. These counts move charge from anions to cations, so they compare only between sites with like neighbours, and to about 0.03 electron. A positive imbalance makes Vzz more positive, but uneven p orbitals, which aren't counted, often outweigh it.", "At La1, La2 and P, a coarser mesh of k-points may change the gradient by up to a quarter, or by 0.04 × 10²¹ V/m² where it is small.", "Where the asymmetry is near 1, Vzz's sign and axis say little."]}, "run_times": {"this_property": ["r²SCAN single point with electric field gradients, 2 runs (4 atoms, spin-polarised): 1.7 min (4,000 k-points) and 5.3 min (11,172 k-points) on 16 vCPUs.", "r²SCAN single point (4 atoms, 2,304 k-points, spin-polarised): 61 s on 16 vCPUs (AMD EPYC).", "Together these used 2.2 vCPU-hours."]}}